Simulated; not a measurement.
{"what": "The passage of one Zn atom through monolayer 1H-WSe₂ with no defect.", "series": ["Metals through monolayer 1H-WSe₂ with no defect (the metal changes)", "Zn through openings in monolayer 1H-WSe₂ (the opening changes)", "Zn through sheets with no defect (the sheet changes)"], "method": "Plane-wave PAW DFT in our DFT code, with a smooth cutoff about 450 eV, Gaussian smearing of 0.01 eV, a dipole correction and a search for lower electronic states at each minimum and top. Structures, and every value that names no other method, are from r²SCAN+rVV10 on Γ alone, at its own lattice constant. The values of HSE06+rVV10, rev-vdW-DF2, RPBE are single points at those structures, and not their own minima or saddles. HSE06's rVV10 has our DFT code's own fitted damping. RPBE has no dispersion. Each value under energies includes the change that r²SCAN+rVV10 gave on a Γ-centred 3×3 k-mesh. The periodic cell is neutral, with one guest, and the sheet free-standing, with no substrate, metal film or field. Energies are static, with no zero-point or thermal terms, and with collinear spin and no spin–orbit coupling.", "search": "The learned potential PET-MAD-S 1.6 proposed the structures: it dropped the atom on up to ten spots of each face (or of one, where they're alike) and put it at 16 random places in the sheet, all within 2.5 Å of the cell's middle, and relaxed 4 ways through, of which 2 had their minima relaxed in DFT. The minima and tops given here were then relaxed in r²SCAN+rVV10, with every atom free and the cell fixed, the tops by a climbing elastic band. The atom was also dropped on any of the usual sites that those lacked in r²SCAN+rVV10 itself. The path is the lowest over all those hops, which may be joined through copies by symmetry. Hops that looked far lower than the highest weren't climbed. No path was tried on which the atom stays behind in place of one of the sheet's, so a lower route may exist. The landings and the path were chosen on the coarser k-mesh. In choosing the deepest minimum, one more within 0.15 eV of the lowest was also compared on the finer one.", "lab_check": "The barriers are unchecked, as we found no measured one for a metal's passage through a known opening. Against related measurements, mostly on supported sheets or bulk crystals, r²SCAN+rVV10 missed two of our marks. Taking a top under the free atom's energy plus 0.3 eV as passable, it gave 4 of 5 reported outcomes (3 of them inferred with DFT's help), but not the only one that was blocked, Au at bilayer silica. For K on graphene it gave a binding 46% (0.46 eV) stronger, and a height just over 7% lower, than those on graphite, against marks of 25% and 7%. It met our marks on 6 bond lengths in graphene's holes (1.2% off on average; 4 are EXAFS fits of N-doped carbon powders) and on adatoms' sites and magnetism (5 of 6 right, but not Co's site).", "known_errors": "The search can miss a lower path or minimum. A second one, with other random starts and twice the effort, moved 5 of 58 random cases' barriers by over 0.1 eV: one down by 0.4 eV (53%), and four up by 8 to 14%. Another learned potential led DFT to a barrier over 0.1 eV lower in 2 of 27 (by 4 to 5%), and to such a deeper minimum in 1 of 28 (by 7% of its binding). Cells about twice as large moved 10 barriers by 0.05 eV on average (1.5% of their mean, but 45% of the smallest), and their binding energies by up to 7%, though the cases that depend most on the k-mesh weren't among them. In 4 cases VASP, on the same structures, differed by up to 0.02 eV in the barrier (at most 8%) and up to 0.13 eV in the binding energy (29% of that one).", "definitions": "A minimum counts if the guest has pulled none of the sheet's atoms from its place, or else only where no other was found. A landing is the lowest such one that an atom dropped from that side relaxed into, which can lie within the sheet, or at which the proposed paths stopped at over 2.2 Å from the middle on that side, if the way from there has the same top. A barrier is the path's top over that landing, so it leaves out the energy to get away again afterwards. The binding energy is the free atom's and the empty sheet's, less that of the deepest minimum that counts, which needn't lie on the path. A height is over the sheet's middle plane, as that lies about the atom. The solid metal is hcp Zn.", "empty_sheet": {"cell": "W27Se54", "unstrained_lattice_constant_A": 3.299, "faces_are_alike": true, "widest_straight_channel_radius_to_the_nuclei_A": 1.9, "cell_moment_muB": {"r²SCAN+rVV10": 0.0, "HSE06+rVV10": 0.0, "rev-vdW-DF2": 0.0, "RPBE": 0.0}, "highest_filled_and_lowest_empty_level_from_the_upper_vacuum_eV": {"r²SCAN+rVV10": [-5.34, -3.64], "HSE06+rVV10": [-5.56, -3.5]}}, "free_atom_moment_muB": {"r²SCAN+rVV10": 0.0, "HSE06+rVV10": 0.0, "rev-vdW-DF2": 0.0, "RPBE": 0.0}, "energies": {"barrier_from_above_eV": {"r²SCAN+rVV10": 4.05, "HSE06+rVV10": 4.29, "rev-vdW-DF2": 4.42, "RPBE": 4.67}, "binding_energy_eV": {"r²SCAN+rVV10": 0.18, "HSE06+rVV10": 0.21, "rev-vdW-DF2": 0.14, "RPBE": -0.12}, "top_over_the_free_atom_eV": {"r²SCAN+rVV10": 3.87, "HSE06+rVV10": 4.08, "rev-vdW-DF2": 4.28, "RPBE": 4.79}, "deepest_minimum_over_the_solid_metal_eV": {"r²SCAN+rVV10": 1.5}, "top_over_the_solid_metal_eV": {"r²SCAN+rVV10": 5.56}}, "agreement": {"barrier_from_above": "The 4 functionals span 0.62 eV (15% of r²SCAN+rVV10's value), and agree on the sign.", "binding_energy": "The 4 functionals span 0.33 eV (183% of r²SCAN+rVV10's value), and differ in sign.", "top_over_the_free_atom": "The 4 functionals span 0.92 eV (24% of r²SCAN+rVV10's value), and agree on the sign."}, "rates": {"about": "log₁₀ of the passages a second of an atom at the upper landing, by Arrhenius's law with an assumed, and not calculated, attempt frequency of 10¹³ per second. It leaves out getting away on the far side, and the atom's leaving by easier ways.", "at_100_C": {"r²SCAN+rVV10": -41.7, "HSE06+rVV10": -44.9, "rev-vdW-DF2": -46.7, "RPBE": -50.1, "spread_in_decades": 8.4}, "at_400_C": {"r²SCAN+rVV10": -17.3, "HSE06+rVV10": -19.1, "rev-vdW-DF2": -20.1, "RPBE": -22.0, "spread_in_decades": 4.6}}, "landing_from_above": {"height_A": 4.54, "nearest_neighbours_A": {"Se": [3.45, 3.45, 3.45]}, "guest_hirshfeld_moment_muB": 0.0, "guest_bader_charge_e": 0.05, "largest_move_of_a_sheet_atom_A": 0.01, "cell_moment_muB": {"r²SCAN+rVV10": 0.0, "HSE06+rVV10": 0.0, "rev-vdW-DF2": 0.0, "RPBE": 0.0}, "highest_filled_and_lowest_empty_level_from_the_upper_vacuum_eV": {"r²SCAN+rVV10": [-5.38, -3.68], "HSE06+rVV10": [-5.58, -3.51]}}, "top_of_the_path": {"height_A": 1.52, "nearest_neighbours_A": {"Se": [2.23, 2.26], "W": [2.58, 2.9, 2.99]}, "guest_hirshfeld_moment_muB": 0.02, "guest_bader_charge_e": 0.46, "sheet_bonds_opened": ["Se–W from 2.53 to 3.42 Å", "Se–W from 2.53 to 4.13 Å"], "largest_move_of_a_sheet_atom_A": 0.9, "cell_moment_muB": {"r²SCAN+rVV10": 0.0, "HSE06+rVV10": 0.0, "rev-vdW-DF2": 0.0, "RPBE": 0.0}, "highest_filled_and_lowest_empty_level_from_the_upper_vacuum_eV": {"r²SCAN+rVV10": [-4.95, -4.58], "HSE06+rVV10": [-5.23, -4.45]}, "energy_of_bending_the_sheet_alone_eV": 6.42}, "path": {"about": "From above to below, in r²SCAN+rVV10, without the finer mesh. Energies count from the landing from above, and the images' include the smearing's entropy.", "steps": [{"minimum_eV": 0.0, "height_A": 4.54, "nearest_neighbours_A": {"Se": [3.45, 3.45, 3.45]}}, {"hop": "not climbed, as it looked far lower than the highest"}, {"minimum_eV": 0.02, "height_A": 4.65, "nearest_neighbours_A": {"Se": [3.54, 3.55, 3.56]}}, {"hop": "climbed", "top_eV": 4.0, "images_height_A": [4.65, 4.24, 2.37, 1.52, 0.2, -0.96, -2.06, -3.91, -4.65], "images_eV": [0.02, 0.02, 2.54, 4.01, 3.82, 3.81, 2.62, 0.1, 0.02], "images_cell_moment_muB": [0, 0, 0, 0, 0, 0, 0, 0, 0]}, {"minimum_eV": 0.02, "height_A": -4.65, "nearest_neighbours_A": {"Se": [3.54, 3.55, 3.56]}}, {"hop": "not climbed, as it looked far lower than the highest"}, {"minimum_eV": 0.0, "height_A": -4.54, "nearest_neighbours_A": {"Se": [3.45, 3.45, 3.45]}}], "higher_paths_tops_eV": [4.14]}, "structures": {"about": "Cartesian positions in Å, from r²SCAN+rVV10, of the guest and of 24 of the sheet's atoms about its way.", "cell": [[14.846, 8.572, 0.0], [-14.846, 8.572, 0.0], [0.0, 0.0, 17.0]], "empty": ["W 3.30 1.90 0.00", "Se -3.30 3.81 1.67", "Se -3.30 3.81 -1.67", "W 0.00 1.90 0.00", "Se 1.65 0.95 1.67", "Se 1.65 0.95 -1.67", "W -1.65 4.76 0.00", "Se 0.00 3.81 1.67", "Se 0.00 3.81 -1.67", "W 1.65 4.76 0.00", "Se 3.30 3.81 1.67", "Se 3.30 3.81 -1.67", "W -1.65 -0.95 0.00", "Se 0.00 -1.90 1.67", "Se 0.00 -1.90 -1.67", "W 1.65 -0.95 0.00", "Se 3.30 -1.90 1.67", "Se -3.30 -1.90 1.67", "Se -3.30 -1.90 -1.67", "Se -4.95 0.95 1.67", "Se -4.95 0.95 -1.67", "W -3.30 1.90 0.00", "Se -1.65 0.95 1.67", "Se -1.65 0.95 -1.67"], "landing_from_above": ["Zn 0.00 1.90 4.54", "W 3.30 1.91 0.00", "Se -3.30 3.81 1.67", "Se -3.30 3.81 -1.67", "W 0.00 1.90 0.01", "Se 1.66 0.95 1.67", "Se 1.65 0.95 -1.66", "W -1.65 4.76 0.00", "Se 0.00 3.82 1.67", "Se 0.00 3.81 -1.66", "W 1.65 4.76 0.00", "Se 3.30 3.81 1.67", "Se 3.30 3.81 -1.67", "W -1.65 -0.95 0.00", "Se 0.00 -1.91 1.67", "Se 0.00 -1.90 -1.67", "W 1.65 -0.95 0.00", "Se 3.30 -1.91 1.67", "Se -3.30 -1.91 1.67", "Se -3.30 -1.90 -1.67", "Se -4.95 0.95 1.67", "Se -4.95 0.95 -1.67", "W -3.30 1.91 0.00", "Se -1.66 0.95 1.67", "Se -1.65 0.95 -1.66"], "top_of_the_path": ["Zn -0.81 2.36 1.58", "W 3.38 1.71 -0.09", "Se -3.33 3.84 1.82", "Se -3.26 3.76 -1.46", "W 0.65 2.23 -0.54", "Se 1.57 0.97 1.50", "Se 1.85 0.72 -1.98", "W -1.64 4.85 0.16", "Se 0.10 4.36 2.08", "Se -0.14 4.12 -1.81", "W 1.54 4.90 -0.03", "Se 3.24 3.73 1.52", "Se 3.18 3.73 -1.67", "W -1.67 -1.05 0.10", "Se 0.04 -1.95 1.66", "Se -0.06 -1.92 -1.66", "W 1.66 -0.98 -0.07", "Se 3.31 -1.91 1.62", "Se -3.38 -2.03 1.69", "Se -3.30 -1.89 -1.64", "Se -5.06 0.89 1.76", "Se -4.86 0.97 -1.58", "W -3.33 1.87 0.23", "Se -2.01 0.56 2.15", "Se -1.50 1.01 -1.37"]}, "run_times": ["relaxation with r²SCAN+rVV10 in our DFT code (3 atoms): 8 s on 8 vCPUs (AMD EPYC).", "starting structures, relaxed by the learned potential PET-MAD-S 1.6 (81 atoms): 38 s on 4 vCPUs (AMD EPYC).", "r²SCAN+rVV10 relaxations in our DFT code, with searches for lower electronic states, 8 runs (81 to 82 atoms): 138 to 321 s each on 16 vCPUs (AMD EPYC).", "a search for resting places and paths, by the learned potential PET-MAD-S 1.6 (82 atoms): 549 s on 8 vCPUs (AMD EPYC).", "r²SCAN+rVV10 climbing elastic band in our DFT code, with a search for lower electronic states at its top, 2 runs (82 atoms): 1,664 to 1,852 s each on 16 vCPUs (AMD EPYC).", "single points in our DFT code, with searches for lower electronic states, by r²SCAN+rVV10, rev-vdW-DF2, RPBE, 5 runs (1 to 82 atoms): 27 to 1,830 s each on 16 vCPUs (AMD EPYC, AMD EPYC 9755, Intel Xeon).", "HSE06+rVV10 single point in our DFT code, started from r²SCAN+rVV10's, with searches for lower electronic states, 3 runs (1 to 82 atoms): 12 to 52 s each on one H200.", "single points in our DFT code, with searches for lower electronic states, by r²SCAN+rVV10 (81 atoms): 736 s on 16 vCPUs (Intel Xeon).", "HSE06+rVV10 single point in our DFT code, started from r²SCAN+rVV10's, with searches for lower electronic states (81 atoms): 42 s on one H100.", "r²SCAN+rVV10 relaxation of the solid metal in our DFT code (2 atoms): 20 s on 8 vCPUs (AMD EPYC)."]}